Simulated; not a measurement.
{"what": "the Si 2p and O 1s XPS lines at a defect", "defect": "a dangling bond on Si, backed by three O", "place": "3.6 Å into the amorphous SiO₂ from interface 2, Si(001) under SiO₂", "stack": "SiO₂ on Si(001) (model 3)", "model": "The clean cell has 208 atoms and is 10.9 × 10.9 Å in the plane. It repeats 18 Å of Si and 12 Å of amorphous SiO₂, with no vacuum. In the plane the Si has r²SCAN's lattice constant (a = 5.444 Å). The film is one small, fully bonded network of about 2.2 g/cm³, which stands in for the glass. The channel's atoms with one, two and three bonds to O number 2, 5 and 2 at interface 1, and 2, 5 and 0 at interface 2. The cell is one of 48 networks that were annealed by switching bonds under a model of springs, with six H atoms on chosen sorts of site. The learned potential PET-MAD relaxed the lowest, and r²SCAN chose among eight for a low energy, a clean gap, a small field in the channel and a usual density. The cell was aged until 47 anneals and pushes with PET-MAD proposed nothing that r²SCAN put 0.01 eV lower. r²SCAN then relaxed its atoms and its period. A real interface has many local structures, and this is only one. The disorder of so small a cell leaves a built-in field of about 0.5 V/nm in the film, in HSE06, which shifts its levels with depth.", "method": "XPS binding energies by ΔSCF in VASP 6.6.1, with plane waves to 420 eV and PAW potentials, in the screened hybrid HSE06, the meta-GGA r²SCAN and the GGA PBEsol, each self-consistent. A binding energy is the total energy with one core electron taken from one atom, less the ground state's, with the atoms held. The valence electrons relax about the hole. The hole is spherical and has no spin, and the other core electrons are frozen, so there are no multiplets, spin–orbit splittings, satellites or widths. The structures were relaxed beforehand in our DFT code's HSE06. The runs have the one k-point (¼, ¼, ¼). The electron leaves the cell, and the hole's periodic images are removed by this study's own solution of Komsa and Pasquarello's model, with the layers' calculated optical permittivities. That leaves a lone hole at its nearest interface, with the thick layer on each side going on for ever, and with any layer of under 8.5 Å between them as it is. No layer has free carriers. The defect has the lowest form that a search found near its site, from starts that were built by rule or proposed by learned potentials. It's named as it was built, and its bonds show what it became. Only a few of the added and near atoms have a hole. Most near ones were picked for a bond to an added atom or for the largest change of their potential in our DFT code, so they aren't typical. Each charge has the spin that a search for lower electronic states found in our DFT code, and keeps it with the hole. Of the charges that stayed at the defect, those given are up to three that HSE06 has lowest as the Fermi level crosses the gap of Si, with the one at its top, and the neutral one of a bare O vacancy. None under −4 was tried, and those over +4 only for some impurities and added protons. The defect's own images are removed by that model too, with static permittivities, and its cell is lined up with the clean stack at the far atoms. The PAW files are H, O and Si_GW. VASP's warning from BRMIX comes once, as a charged cell's run starts from neutral atoms' densities, and is harmless there. Where mixing didn't settle, a run went on by direct minimisation, and any error from FEXCP is that first try's.", "known_errors": "Against measurements, this study's HSE06 values (r²SCAN's at metals) were off on average by 0.32 eV (28.4%) in 55 shifts of atoms at interfaces or defects (with the right sign in 50 of the 51 of 0.3 eV or more), 0.33 eV (12.1%) in 16 shifts between layers (with the right sign in 16 of the 16 of 0.3 eV or more) and 0.42 eV (42% of a typical shift of 1 eV) in 38 lines counted from another element's or from a metal's Fermi level. Our marks are 25% with nine right signs in ten for each of the first two groups, and 0.5 eV for the third. By those, the first misses. Without GeO₂'s values, whose miss led us to change Ge's PAW file, the first group was 0.29 eV (26.6%) off, and the first misses. 49 more measured values have no calculated one. A measured peak's assignment to a bonding is itself often inferred, and some were measured on another shell, as Ga's and Ge's 3d. Of the shifts in the first two groups, Si's 36 were 0.20 eV (10.8%) off; O's 12 were 0.50 eV (32.1%) off. As a test of the frozen core, HSE06's shifts between gas molecules were set against all-electron ΔSCF in PySCF: Si 2p was, on average over 5 shifts, 0.26 eV (12%) too large; O 1s was, on average over 15 shifts, 0.02 eV (1%) off. In r²SCAN, a cell of twice the area moved six shifts in three clean stacks by up to 0.04 eV (4% of a shift of 1 eV), and a 4 × 4 mesh of k-points by up to 0.01. A shift between two layers includes this model's interface dipole. Its error can only be judged from the band offsets, which have the functional's own error too. In our DFT code's HSE06 its barrier for holes from Si into amorphous SiO₂, as a mean over its interfaces, is 0.69 eV (15%) under the median of 4 laboratories' measurements. Over this study's defects the size checks average 0.02, 0.03 and 0.07 eV at charges 0, ±1 and ±2 (about 9, 3 and 6% of the initial-state changes), though far-reaching forms have none. At ±3 and ±4, where few have one, the correction for the defect's images averages 0.4 eV (25%). No higher charge has one, so those are the least sure. ", "notes": ["An unpaired electron splits the lines of the atoms that it lies on, and the values are of the mean.", "No value is given where it wasn't run, as r²SCAN's hole had drawn electrons into an empty level. That is so in HSE06 for Si112 in charge +1 and Si112 in charge 0.", "No value is given where the hole pulls an empty level under the filled ones, and draws electrons into it, which sudden photoemission need not do. That is so in r²SCAN and PBEsol for Si112 in charge +1, O151 in charge +1, Si112 in charge 0 and O151 in charge 0.", "No value is given where a run didn't converge or gave no result. That is so in HSE06 for O151 in charge +1 and O151 in charge 0."], "conventions": "A shift is positive where the binding energy is higher, and counts from a layer's mean line in the clean stack: Si 2p from that of the Si and O 1s from that of the amorphous SiO₂. A mean line is that of the layer's regular inner atoms, with their mean initial state and the mean screening of up to three of them. A shift's initial-state part is that of the core's Kohn–Sham level in the ground state, and its final-state part is the rest, which comes from how the hole is screened. Each binding energy is calculated as a difference from the same line in a gas, and put on an absolute scale by the measured Si 2p at 107.3 eV in SiH₄ (as given in Ozaki, arXiv:1607.05544, 2016) and O 1s at 539.9 eV in H₂O (as given in Huang, J. Chem. Theory Comput., 20, 7990, 2024). A shift uses no measured value. The valence edge of Si is its bulk's, at the layer's middle in the clean stack, in each functional's own bands, and a crystal's includes spin–orbit coupling. Its distance from this cell's last filled level is our DFT code's, with r²SCAN's for PBEsol. A measurement from the Fermi level is higher by that level's height over the edge. An IAO charge is an atom's charge in our DFT code's intrinsic atomic orbitals, in HSE06, without the hole. Atoms keep their numbers in the clean stack. A depth counts from the plane that divides two layers, which an interface's own atoms can lie on either side of. Both interfaces are Si(001) under SiO₂. Added atoms follow the last. A change is an atom's binding energy with the defect, less its own in the clean stack. Places in Å count from the defect's centre, with z across the layers. A size check is what a cell of twice the area, relaxed again, would add to a line's initial-state part, going by the potential at that atom in our DFT code's HSE06. The values don't include it.", "mean_lines_of_the_clean_stack": [{"line": "Si 2p", "layer": "Si", "inner_atoms": 72, "of_which_a_hole_counts_in_the_mean": 1, "shift_eV": "the zero", "Si 2p binding energy from the valence edge of Si, eV": {"HSE06": 99.15, "r²SCAN": 99.28, "PBEsol": 99.6}, "standard_deviation_of_their_initial_state_shifts_in_PBEsol_eV": 0.08, "slope_of_the_layer's_initial_state_shifts_along_z_in_PBEsol_eV_per_nm": -0.02, "part of the line that is screening by the other layers, in the continuum model, eV": 0.02}, {"line": "Si 2p", "layer": "amorphous SiO₂", "inner_atoms": 17, "of_which_a_hole_counts_in_the_mean": 3, "shift_eV": {"HSE06": 4.18, "r²SCAN": 4.29, "PBEsol": 3.9}, "Si 2p binding energy from the valence edge of Si, eV": {"HSE06": 103.33, "r²SCAN": 103.57, "PBEsol": 103.5}, "standard_deviation_of_their_initial_state_shifts_in_PBEsol_eV": 0.23, "slope_of_the_layer's_initial_state_shifts_along_z_in_PBEsol_eV_per_nm": 0.71, "part of the line that is screening by the other layers, in the continuum model, eV": -0.23}, {"line": "O 1s", "layer": "amorphous SiO₂", "inner_atoms": 27, "of_which_a_hole_counts_in_the_mean": 3, "shift_eV": "the zero", "O 1s binding energy from the valence edge of Si, eV": {"HSE06": 532.31, "r²SCAN": 532.62, "PBEsol": 532.79}, "standard_deviation_of_their_initial_state_shifts_in_PBEsol_eV": 0.16, "slope_of_the_layer's_initial_state_shifts_along_z_in_PBEsol_eV_per_nm": 0.71, "part of the line that is screening by the other layers, in the continuum model, eV": -0.23}], "the_same_atoms_in_the_clean_stack": [{"atom": "Si112", "place": "3.6 Å into the amorphous SiO₂ from interface 2", "bonds_angstrom": {"H113": 1.466, "O195": 1.614, "O199": 1.62, "O151": 1.637}, "iao_charge": 1.59, "Si 2p shift, eV": {"HSE06": 3.64, "r²SCAN": 3.75, "PBEsol": 3.4}, "parts_of_PBEsol's_shift_eV": {"initial_state": 1.11, "final_state": 2.29}}, {"atom": "O151", "place": "3.0 Å into the amorphous SiO₂ from interface 2", "bonds_angstrom": {"Si130": 1.619, "Si112": 1.637}, "bond_angles_degrees": [133], "iao_charge": -0.92, "O 1s shift, eV": {"HSE06": -0.2, "r²SCAN": -0.19, "PBEsol": -0.18}, "parts_of_PBEsol's_shift_eV": {"initial_state": -0.02, "final_state": -0.16}}], "with_the_defect": [{"charge": "+1", "net_spin_moment_mu_B": 0, "Fermi levels at which our DFT code's HSE06 has it lowest of the charges that stayed at the defect, in eV over the valence edge of Si where that layer comes nearest, in a gap of 1.13 eV": [0.0, 0.08], "place": "3.3 Å into the amorphous SiO₂ from interface 2", "atoms_with_a_hole": [{"atom": "Si112", "which": "0.0 Å from the defect's centre", "place": "3.3 Å into the amorphous SiO₂ from interface 2", "bonds_angstrom": {"O199": 1.549, "O195": 1.549, "O151": 1.561}, "bond_angles_degrees": [116, 120, 123], "iao_charge": 1.93, "size_check_eV": 0.0}, {"atom": "O151", "which": "1.6 Å from the defect's centre", "place": "2.9 Å into the amorphous SiO₂ from interface 2", "bonds_angstrom": {"Si112": 1.561, "Si130": 1.677}, "bond_angles_degrees": [140], "iao_charge": -0.88, "size_check_eV": -0.01}], "near_atoms_angstrom": {"Si112": [0.0, 0.0, 0.0], "O199": [-0.8, 0.99, 0.88], "O195": [-0.5, -0.35, -1.43], "O151": [1.37, -0.61, 0.43], "Si130": [2.71, -1.35, -0.25], "Si121": [-1.26, -0.93, -2.78], "Si129": [-1.79, 1.84, 1.96], "O160": [-0.49, -2.21, 2.57], "O164": [2.14, -2.4, -1.33], "O143": [3.51, -0.11, -0.9], "O176": [-2.75, -1.21, -2.31], "O205": [1.45, -0.6, 3.49], "O185": [-2.84, 0.76, 2.54], "O147": [-0.56, -2.28, -3.25], "O154": [-0.88, 2.3, 3.17], "O146": [-2.56, -2.94, 0.99], "O145": [-1.14, 0.2, -3.9]}, "PBEsol's initial-state changes of the near atoms' lines, with no hole, eV": {"Si112 2p": 2.97, "O199 1s": 2.23, "O195 1s": 2.29, "O151 1s": 2.27, "Si130 2p": 1.15, "Si121 2p": 1.16, "Si129 2p": 0.98, "O160 1s": 0.62, "O164 1s": 0.89, "O143 1s": 0.88, "O176 1s": 0.9, "O205 1s": 0.39, "O185 1s": 0.69, "O147 1s": 0.86, "O154 1s": 0.64, "O146 1s": 0.57, "O145 1s": 0.87}}, {"charge": "0", "net_spin_moment_mu_B": 1, "hirshfeld_spins_in_dft's_HSE06": {"Si112": 0.7}, "Fermi levels at which our DFT code's HSE06 has it lowest of the charges that stayed at the defect, in eV over the valence edge of Si where that layer comes nearest, in a gap of 1.13 eV": [0.08, 1.13], "place": "3.6 Å into the amorphous SiO₂ from interface 2", "atoms_with_a_hole": [{"atom": "Si112", "which": "0.0 Å from the defect's centre", "place": "3.6 Å into the amorphous SiO₂ from interface 2", "bonds_angstrom": {"O195": 1.621, "O199": 1.627, "O151": 1.645}, "bond_angles_degrees": [106, 110, 112], "iao_charge": 1.4, "size_check_eV": 0.0}, {"atom": "O151", "which": "1.6 Å from the defect's centre", "place": "3.0 Å into the amorphous SiO₂ from interface 2", "bonds_angstrom": {"Si130": 1.622, "Si112": 1.645}, "bond_angles_degrees": [133], "iao_charge": -0.91, "size_check_eV": 0.0}], "near_atoms_angstrom": {"Si112": [0.0, 0.0, 0.0], "O195": [-0.78, -0.81, -1.17], "O199": [-1.07, 0.51, 1.12], "O151": [1.09, -1.06, 0.62], "Si130": [2.4, -1.79, 0.0], "Si121": [-1.48, -1.36, -2.5], "Si129": [-2.01, 1.33, 2.14], "O143": [3.29, -0.61, -0.69], "O164": [1.93, -2.88, -1.1], "O145": [-1.36, -0.27, -3.67], "O189": [-2.69, 2.64, 1.43], "O160": [-0.76, -2.73, 2.88], "O154": [-1.17, 1.81, 3.43], "O176": [-3.01, -1.68, -2.18], "O205": [1.21, -1.09, 3.75], "O147": [-0.8, -2.73, -3.02], "O185": [-3.11, 0.32, 2.77]}, "PBEsol's initial-state changes of the near atoms' lines, with no hole, eV": {"Si112 2p": 0.28, "O195 1s": 0.11, "O199 1s": 0.11, "O151 1s": 0.12, "Si130 2p": 0.02, "Si121 2p": 0.02, "Si129 2p": 0.02, "O143 1s": 0.01, "O164 1s": 0.01, "O145 1s": 0.02, "O189 1s": 0.01, "O160 1s": 0.0, "O154 1s": 0.01, "O176 1s": 0.01, "O205 1s": -0.01, "O147 1s": 0.0, "O185 1s": 0.01}}], "median minutes for one hole on 32 CPUs, with each functional starting from the last one's orbitals": {"PBEsol": 2.5, "r²SCAN": 3.5, "HSE06": 12.0}, "run_times": ["single points of the ground state in VASP, in PBEsol, then r²SCAN, then HSE06, 3 runs (207 to 208 atoms): 1,495 to 2,838 s each on 32 vCPUs (AMD EPYC, Intel Xeon).", "single points with a core hole in VASP, in PBEsol, then r²SCAN, then HSE06, 11 runs (207 to 208 atoms): 867 to 6,200 s each on 32 vCPUs (AMD EPYC, Intel Xeon).", "single points with a core hole in VASP, in PBEsol, then r²SCAN, 2 runs (207 atoms): 519 to 550 s each on 32 vCPUs (AMD EPYC)."]}